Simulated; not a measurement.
{"formula": "LaPt2GaGe", "space_group": "P4/nmm", "property": "orbital make-up of the electronic states", "method": {"name": "r²SCAN, with Löwdin's projections of the states", "program": "our DFT code", "known_error": "In our tests on 61 crystals, our DFT code and VASP agreed within 0.05 eV on a centre and 1 point on a share nine times in ten, but another choice of orbitals often changes a share by 10 to 60% of itself, and typically moves a centre by 0.1 eV, or by 0.3 for an early metal's d and 0.7 for a metal's p."}, "notes": ["Our DFT code projects the states on free atoms' orbitals, made orthogonal by Löwdin's method, and our own script averages over energy, so counts and shares are approximate.", "A shell's centre is the mean energy of the middle 80% of its filled states, over all its element's atoms, and its marks are the means around their 10% and 90% points. Its count includes its share of the bonds, so a formally empty shell has one too.", "Energies are from the Fermi level, and states are counted down to −12 eV, or −17 for La 5d, Ga 4s, Ga 4p, Ge 4s and Ge 4p. A shell may have gaps between its marks, so its centre is a mean and needn't be a level. Weight in a distant band can pull a mark far out, and the centre too.", "Densities of states are of both spins, and are converged to about 5%, except beside narrow peaks and in dips. Those at the Fermi level are averaged over about 0.1 eV, so beside a steep edge they take in its tail.", "The rest of the states lies in shells that aren't named, such as most elements' outer s, or in no orbital, as between the atoms. Most metals' empty p shells aren't projected on, so their neighbours' counts and shares take in part of that weight.", "The d shell of La is wide enough to take in part of the neighbours' states, so its weight in the filled states and at the Fermi level can be too high.", "The f shell of La is empty in the free atom, so its count is mixed in from other states, and its weight in the filled states and at the Fermi level depends much on the projection.", "These states are calculated without spin–orbit coupling, which would split Pt 5d."], "values": {"filled_shells": {"La 5d": {"electrons_per_atom": 2.1, "centre_eV": -2.72, "lower_mark_eV": -7.6, "upper_mark_eV": -0.3}, "La 4f": {"electrons_per_atom": 0.2, "centre_eV": -2.13, "lower_mark_eV": -5.2, "upper_mark_eV": -0.2}, "Pt 5d": {"electrons_per_atom": 8.9, "centre_eV": -3.68, "lower_mark_eV": -5.4, "upper_mark_eV": -1.9}, "Ga 4s": {"electrons_per_atom": 1.1, "centre_eV": -6.63, "lower_mark_eV": -9.0, "upper_mark_eV": -1.7}, "Ga 4p": {"electrons_per_atom": 2.1, "centre_eV": -3.15, "lower_mark_eV": -7.2, "upper_mark_eV": -0.3}, "Ge 4s": {"electrons_per_atom": 1.4, "centre_eV": -9.31, "lower_mark_eV": -10.6, "upper_mark_eV": -2.7}, "Ge 4p": {"electrons_per_atom": 2.8, "centre_eV": -3.89, "lower_mark_eV": -6.0, "upper_mark_eV": -0.6}}, "states_at_the_fermi_level_per_eV_per_atom": 0.54, "mean_states_per_eV_per_atom_in_ranges_from_the_fermi_level": {"−1.5 to 0 eV": 0.52, "−0.3 to 0 eV": 0.62, "0 to 0.3 eV": 0.51, "0 to 1.5 eV": 0.4}, "shares_at_the_fermi_level_percent": {"La 5d": 27, "Pt 5d": 26, "Ge 4p": 17, "Ga 4p": 17, "La 4f": 3, "Ge 4s": 2, "Ga 4s": 1, "the rest": 7}, "states_at_the_fermi_level_per_eV_per_atom_of_its_element": {"La 5d": 0.74, "La 4f": 0.077, "Pt 5d": 0.35, "Ga 4s": 0.026, "Ga 4p": 0.46, "Ge 4s": 0.043, "Ge 4p": 0.47}}, "structure": {"origin_choice": 2, "cell": {"a": 4.359, "c": 10.25}, "sites": [["La", "2c", 0.25, 0.25, 0.2531], ["Pt", "2a", 0.75, 0.25, 0], ["Pt", "2c", 0.25, 0.25, 0.6311], ["Ga", "2b", 0.75, 0.25, 0.5], ["Ge", "2c", 0.25, 0.25, 0.8716]], "relaxed_in": "r²SCAN", "starting_structure": "a calculated one from the Open Quantum Materials Database"}, "ground_state": {"method": "r²SCAN", "program": "our DFT code", "energy_above_hull_meV_per_atom": 1, "magnetic_order": "none"}, "notes_on_the_results": {"notes": ["Within 1.5 eV of the Fermi level the density of states, per eV and atom and averaged over about 0.1 eV, is highest (0.95) at −0.40 eV. It stays above half of that from −0.72 to +0.47 eV. Within 1.5 eV of the Fermi level it is lowest (0.30) at +1.05 eV."]}, "run_times": {"this_property": ["Our DFT code, r²SCAN single point with density of states (10 atoms, 256 k-points, 1,575-point k-mesh for the density of states): 17 s on 16 vCPUs (AMD EPYC)."]}}